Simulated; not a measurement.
{"formula": "PbZr3O4F6", "space_group": "Fm-3m", "property": "band gap", "method": {"name": "HSE06, without phonons or spin–orbit coupling, but for the values that name the coupling", "program": "dft", "known_error": "In our tests on ten halides of Tl or Pb, HSE06 without spin–orbit coupling missed the measured gap by 0.3 eV on average, either way."}, "notes": ["The change that spin–orbit coupling makes to the gap is from HSE06 made self-consistent with it.", "In our tests on five halides of Tl or Pb, HSE06's gap with the coupling was 0.4 to 1.0 eV narrower than the measured one."], "values": {"band_gap_eV": 4.1, "gap_type": "indirect", "valence_top_at": "Γ", "conduction_bottom_at": "X", "least_direct_gap_eV": 4.88, "least_direct_gap_at": "Γ", "band_gap_with_spin_orbit_eV": 3.83, "least_direct_gap_with_spin_orbit_eV": 4.44}, "structure": {"cell": {"a": 10.947}, "sites": [["Pb", "8c", 0.25, 0.25, 0.25], ["Zr", "24e", 0.2769, 0, 0], ["O", "32f", 0.3841, 0.3841, 0.3841], ["F", "48h", 0, 0.164, 0.164]], "relaxed_in": "r²SCAN", "starting_structure": "a calculated one from the Materials Project"}, "ground_state": {"method": "r²SCAN", "program": "dft", "energy_above_hull_meV_per_atom": 0, "band_gap_eV": 3.3, "band_gap_with_spin_orbit_eV": 3.06, "magnetic_order": "none"}, "run_times": {"this_property": ["HSE06 single point with band energies (28 atoms, 16 k-points, bands at 2 k-points): 21 s on 16 vCPUs (AMD EPYC).", "HSE06 single point (28 atoms, 16 k-points): 12 s on 16 vCPUs (AMD EPYC).", "HSE06+SOC single point (28 atoms, 16 k-points): 86 s on 16 vCPUs (AMD EPYC).", "Together these used 32 vCPU-minutes."]}}